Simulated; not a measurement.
{"formula": "Nb2VAuN", "space_group": "P4/mmm", "property": "magnetic ground state among collinear orders", "method": {"name": "r²SCAN", "program": "dft", "known_error": "On metals of V to Ni other than oxides and halides in our tests, it told rightly whether a magnet has a net moment or is an antiferromagnet in 82 of 96, made strong magnets' net moments 14% too large on average, and gave moments to 13 of 22 that have no magnetic order. Its competing phases and elements may have used any of our builds. Put on one zero, their energies agreed within 0.13 meV per atom in nine of ten, but about one magnetic run in fifty ended in another state."}, "notes": ["The moments are spins alone, and a site's is that within a sphere whose radius is about 0.4 of its atom's shortest bond.", "The values with spin–orbit coupling rest on a further run, with no atom moved and the spins started along c. All the others leave it out.", "Plain r²SCAN's moments in the antiferromagnetic metals that we tested were about right where the measured ones are large, but 1 to 2 μB too high where those are about 2 μB or less. Plain r²SCAN also gives moments, small or large, to many metals that have no magnetic order."], "caution": "Some of these results are doubtful; see the notes after them.", "structure": {"cell": {"a": 4.229, "c": 4.052}, "sites": [["Nb", "2e", 0, 0.5, 0.5], ["V", "1a", 0, 0, 0], ["Au", "1c", 0.5, 0.5, 0], ["N", "1b", 0, 0, 0.5]], "relaxed_in": "r²SCAN", "starting_structure": "a calculated one from the Alexandria database"}, "values": {"magnetic_order": "antiferromagnetic", "kind_of_order_is_decided_in_this_method": true, "net_moment_μB_per_formula_unit": 0.0, "site_moments_μB": {"V": [1.32, -1.32]}, "with_spin_orbit": {"sizes_of_spin_moments_μB": {"V": 1.32}}, "without_it_on_the_same_k_points": {"sizes_of_spin_moments_μB": {"V": 1.31}}, "list_of_orders": [{"order": "the ground state's order (spins opposed in all of the V–V pairs at 4.07 Å and none at 4.22 Å)", "energy_meV_per_magnetic_atom": -60}, {"order": "spins opposed in all of the V–V pairs at 4.07 Å and half at 4.22 Å", "energy_meV_per_magnetic_atom": -35}, {"order": "parallel spins", "energy_meV_per_magnetic_atom": 0}, {"order": "spins opposed in none of the V–V pairs at 4.07 Å and half at 4.22 Å", "energy_meV_per_magnetic_atom": 18.6}]}, "ground_state": {"method": "r²SCAN", "program": "dft", "energy_above_hull_meV_per_atom": 67}, "notes_on_the_results": {"notes": ["By their coarse meshes of k-points, the list's energies can be several meV off.", "Spins are opposed in all of the V–V pairs at 4.05 Å and in none at 4.23 Å. The spins form alternating (001) layers, 4.1 Å apart. The pairs that N bridges at over 140° are V–N–V at 4.05 Å (180°), all opposed.", "This is the lowest state found from seven collinear starts. The list's distances and energies, per V, are from rougher runs with fewer k-points, on the structure relaxed from parallel spins. With the two compared states relaxed and with the full k-points, this state lies 54 meV per V below parallel spins. The list leaves out further states, from +36 up."]}}